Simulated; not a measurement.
{"formula": "Sr2Ir3Al9", "space_group": "C2/c", "property": "orbital make-up of the electronic states", "method": {"name": "r²SCAN, with Löwdin's projections of the states", "program": "our DFT code", "known_error": "In our tests on 61 crystals, our DFT code and VASP agreed within 0.05 eV on a centre and 1 point on a share nine times in ten, but another choice of orbitals often changes a share by 10 to 60% of itself, and typically moves a centre by 0.1 eV, or by 0.3 for an early metal's d and 0.7 for a metal's p."}, "notes": ["Our DFT code projects the states on free atoms' orbitals, made orthogonal by Löwdin's method, and our own script averages over energy, so counts and shares are approximate.", "A shell's centre is the mean energy of the middle 80% of its filled states, over all its element's atoms, and its marks are the means around their 10% and 90% points. Its count includes its share of the bonds, so a formally empty shell has one too.", "Energies are from the Fermi level, and states are counted down to −12 eV, or −17 for Al 3p. A shell may have gaps between its marks, so its centre is a mean and needn't be a level. Weight in a distant band can pull a mark far out, and the centre too.", "Densities of states are of both spins, and are converged to about 5%, except beside narrow peaks and in dips. Those at the Fermi level are averaged over about 0.1 eV, so beside a steep edge they take in its tail.", "The rest of the states lies in shells that aren't named, such as most elements' outer s, or in no orbital, as between the atoms. Most metals' empty p shells aren't projected on, so their neighbours' counts and shares take in part of that weight.", "The empty d shell of Sr is projected on for the shares, and not for the counts.", "The d shell of Sr is wide enough to take in part of the neighbours' states, so its weight at the Fermi level can be too high.", "These states are calculated without spin–orbit coupling, which would split Ir 5d."], "values": {"filled_shells": {"Ir 5d": {"electrons_per_atom": 8.2, "centre_eV": -3.01, "lower_mark_eV": -4.9, "upper_mark_eV": -1.4}, "Al 3p": {"electrons_per_atom": 2.2, "centre_eV": -3.28, "lower_mark_eV": -7.3, "upper_mark_eV": -0.6}}, "states_at_the_fermi_level_per_eV_per_atom": 0.35, "mean_states_per_eV_per_atom_in_ranges_from_the_fermi_level": {"−1.5 to 0 eV": 0.48, "−0.3 to 0 eV": 0.31, "0 to 0.3 eV": 0.36, "0 to 1.5 eV": 0.19}, "shares_at_the_fermi_level_percent": {"Al 3p": 50, "Sr 4d": 20, "Ir 5d": 19, "the rest": 11}, "states_at_the_fermi_level_per_eV_per_atom_of_its_element": {"Sr 4d": 0.49, "Ir 5d": 0.31, "Al 3p": 0.27}}, "structure": {"cell": {"a": 13.212, "b": 7.572, "c": 10.829, "beta": 114.17}, "sites": [["Sr", "8f", 0.1687, 0.084, 0.249], ["Ir", "4c", 0.25, 0.25, 0], ["Ir", "8f", 0.0853, 0.2443, 0.5005], ["Al", "4e", 0, 0.3761, 0.25], ["Al", "8f", 0.0616, 0.0882, 0.9339], ["Al", "8f", 0.0963, 0.4174, 0.0449], ["Al", "8f", 0.101, 0.3157, 0.7481], ["Al", "8f", 0.2258, 0.4193, 0.4378]], "relaxed_in": "r²SCAN", "starting_structure": "a calculated one from the Alexandria database"}, "ground_state": {"method": "r²SCAN", "program": "our DFT code", "energy_above_hull_meV_per_atom": 9, "magnetic_order": "none"}, "notes_on_the_results": {"notes": ["Within 1.5 eV of the Fermi level the density of states, per eV and atom and averaged over about 0.1 eV, is highest (0.60) at −1.05 eV. Within 1.5 eV of the Fermi level it is lowest (0.030) at the upper end of that range.", "The remaining notes are on the crystal's structure and ground state.", "The crystal lies 9 meV per atom above another structure of this formula, one built by analogy with a form of Ca₂Ir₃Al₉, in space group Cmcm."]}, "run_times": {"this_property": ["Our DFT code, r²SCAN single point with density of states, 2 runs (28 atoms, 6×6×6 k-mesh, 11×11×11 k-mesh for the density of states): 2.9 to 4.7 min each on 16 vCPUs.", "Of these, the runs added for the analysis of the shells (methods run: r²SCAN) used 74 vCPU-minutes.", "Of these, the runs added for the analysis of the Fermi level (methods run: r²SCAN) used 46 vCPU-minutes.", "A calculation may also rest on runs that weren't added for it."]}}